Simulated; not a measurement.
{"formula": "RbZnIBr2", "space_group": "P2_1/m", "property": "band gap", "method": {"name": "HSE06, without phonons or spin–orbit coupling, but for the values that name the coupling", "program": "dft"}, "notes": ["The change that spin–orbit coupling makes to the gap is from HSE06 made self-consistent with it."], "structure": {"cell": {"a": 7.85, "b": 6.133, "c": 7.783, "beta": 102.48}, "sites": [["Rb", "2e", 0.1939, 0.25, 0.3002], ["Zn", "2e", 0.4256, 0.25, 0.8434], ["I", "2e", 0.0933, 0.25, 0.7674], ["Br", "2e", 0.5749, 0.25, 0.1422], ["Br", "2e", 0.5953, 0.25, 0.6308]], "relaxed_in": "r²SCAN+rVV10", "starting_structure": "a calculated one from the Alexandria database"}, "values": {"band_gap_eV": 4.68, "gap_type": "direct", "valence_top_at": "Γ", "conduction_bottom_at": "Γ", "least_direct_gap_eV": 4.68, "band_gap_with_spin_orbit_eV": 4.44, "least_direct_gap_with_spin_orbit_eV": 4.44}, "ground_state": {"method": "r²SCAN+rVV10", "program": "dft", "energy_above_hull_meV_per_atom": 43, "band_gap_eV": 4.03, "band_gap_with_spin_orbit_eV": 3.83, "magnetic_order": "none"}, "notes_on_the_results": {"on_the_method": {"known_error": "In our tests on ten ionic halides to which it gave 4 to 6 eV, HSE06 was 1.1 to 2.6 eV narrower than the measured band gap."}}, "run_times": {"this_property": ["HSE06 single point with band energies (10 atoms, 18 k-points, bands at 6 k-points): 9 s on 16 vCPUs (AMD EPYC).", "HSE06 single point (10 atoms, 18 k-points): 14 s on 16 vCPUs (Intel Xeon).", "HSE06+SOC single point (10 atoms, 18 k-points): 79 s on 16 vCPUs (Intel Xeon).", "Together these used 27 vCPU-minutes."]}}